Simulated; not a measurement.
{"formula": "C17H17N3O4", "space_group": "P1", "property": "orbital make-up of the electronic states", "method": {"name": "r²SCAN+rVV10, with Löwdin's projections of the states", "program": "our DFT code", "known_error": "In our tests on 61 crystals, our DFT code and VASP agreed within 0.05 eV on a centre and 1 point on a share nine times in ten, but another choice of orbitals often changes a share by 10 to 60% of itself, and typically moves a centre by 0.1 eV, or by 0.3 for an early metal's d and 0.7 for a metal's p."}, "notes": ["Our DFT code projects the states on free atoms' orbitals, made orthogonal by Löwdin's method, and our own script averages over energy, so counts and shares are approximate.", "A shell's centre is the mean energy of the middle 80% of its filled states, over all its element's atoms, and its marks are the means around their 10% and 90% points. Its count includes its share of the bonds, so a formally empty shell has one too.", "Energies are from the valence-band top, and states are counted down to −12 eV. A shell may have gaps between its marks, so its centre is a mean and needn't be a level. Weight in a distant band can pull a mark far out, and the centre too.", "The shares of the highest filled and the lowest empty state are means over any states that are degenerate with them. Those within 0.3 eV can differ, since a flatter band nearby can outweigh that state.", "The rest of the states lies in shells that aren't named, such as most elements' outer s, or in no orbital, as between the atoms.", "The remaining notes are on the crystal's structure and ground state.", "In a crystal of molecules, the gap in r²SCAN+rVV10 was typically 35 to 45% narrower than by G₀W₀ in our tests."], "caution": "Some of these results are doubtful; see the notes after them.", "structure": {"cell": {"a": 6.607, "b": 7.234, "c": 8.837, "alpha": 113.17, "beta": 102.7, "gamma": 102.11}, "sites": [["C", "1a", 0, 0, 0], ["C", "1a", -0.0035, 0.6128, 0.21], ["C", "1a", 0.1625, 0.3839, 0.6761], ["C", "1a", 0.1888, 0.2319, 0.3684], ["C", "1a", 0.214, 0.6157, 0.8046], ["C", "1a", 0.2231, 0.0994, 0.0756], ["C", "1a", 0.2229, 0.6624, 0.261], ["C", "1a", 0.2929, 0.3561, 0.553], ["C", "1a", 0.2975, 0.8071, 0.4392], ["C", "1a", 0.322, 0.2191, 0.2591], ["C", "1a", 0.5166, 0.4609, 0.6213], ["C", "1a", 0.5235, 0.9276, 0.5612], ["C", "1a", 0.5499, 0.3304, 0.3353], ["C", "1a", 0.6453, 0.4498, 0.513], ["C", "1a", 0.817, 0.4702, 0.0414], ["C", "1a", 0.8681, 0.0124, 0.1065], ["C", "1a", 0.9599, 0.1222, 0.2855], ["H", "1a", -0.0129, 0.3133, 0.6033], ["H", "1a", 0.102, 0.6298, 0.8791], ["H", "1a", 0.1029, 0.2796, 0.8533], ["H", "1a", 0.1691, 0.1044, 0.6933], ["H", "1a", 0.1992, 0.7101, 0.7348], ["H", "1a", 0.3293, 0.0899, -0.0032], ["H", "1a", 0.3206, 0.6031, 0.1823], ["H", "1a", 0.3673, 0.3256, 0.8602], ["H", "1a", 0.3815, 0.6817, 0.8965], ["H", "1a", 0.596, 0.5548, 0.7617], ["H", "1a", 0.6461, 0.322, 0.2498], ["H", "1a", 0.681, 0.1619, 0.7968], ["H", "1a", 0.6918, 0.9331, 0.0469], ["H", "1a", 0.8194, 0.5398, 0.5706], ["H", "1a", 0.8026, 0.7394, 0.3634], ["H", "1a", 0.8531, 0.1218, 0.3623], ["H", "1a", 0.9242, 0.9124, 0.8588], ["O", "1a", 0.5313, 0.0396, 0.7221], ["O", "1a", 0.6266, 0.4738, 0.0339], ["O", "1a", 0.6861, 0.9275, 0.5155], ["O", "1a", 0.871, 0.3526, 0.9173], ["N", "1a", 0.1284, 0.8436, 0.4942], ["N", "1a", 0.2042, 0.2638, 0.7784], ["N", "1a", 0.9507, 0.7256, 0.3543]], "relaxed_in": "r²SCAN+rVV10", "starting_structure": "a measured one from the Crystallography Open Database"}, "values": {"filled_shells": {"C 2p": {"electrons_per_atom": 2.7, "centre_eV": -5.01, "lower_mark_eV": -9.6, "upper_mark_eV": -1.3}, "H 1s": {"electrons_per_atom": 0.6, "centre_eV": -6.28, "lower_mark_eV": -10.3, "upper_mark_eV": -3.3}, "O 2p": {"electrons_per_atom": 4.6, "centre_eV": -3.73, "lower_mark_eV": -7.8, "upper_mark_eV": -1.3}, "N 2p": {"electrons_per_atom": 3.5, "centre_eV": -6.25, "lower_mark_eV": -9.8, "upper_mark_eV": -1.7}}, "shares_within_0.3_eV_of_the_valence_band_top_percent": {"C 2p": 96, "O 2p": 2, "N 2p": 1, "the rest": 1}, "shares_within_0.3_eV_of_the_conduction_band_bottom_percent": {"C 2p": 74, "N 2p": 14, "O 2p": 7, "H 1s": 1, "the rest": 4}, "shares_of_the_highest_filled_state_percent": {"C 2p": 95, "N 2p": 2, "O 2p": 1, "the rest": 1}, "shares_of_the_lowest_empty_state_percent": {"C 2p": 81, "N 2p": 9, "O 2p": 5, "the rest": 5}}, "ground_state": {"method": "r²SCAN+rVV10", "program": "our DFT code", "energy_above_hull_meV_per_atom": 166, "magnetic_order": "none"}, "notes_on_the_results": {"notes": ["What a shell has below the lowest energy that is counted, as in the 2s bands of N, O and F, is left out, so its count can be short. That limit may run through a band here, so the marks and centres of H 1s may depend on it."]}, "run_times": {"this_property": ["Our DFT code, r²SCAN+rVV10 single point with density of states (41 atoms, 80 k-points, 720-point k-mesh for the density of states): 3.2 min on 16 vCPUs (AMD EPYC)."]}}